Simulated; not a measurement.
{"fragment": "Co(iPr-amd)2", "formula": "CoC16H34N4", "abbreviations": {"iPr-amd": "N,N'-diisopropylacetamidinate, C8H17N2"}, "face": "CoSi(100)", "about": "Part of a network of reactions for the thermal atomic layer deposition of CoSi on itself. The slab was cut from the crystal at rev-vdW-DF2's lattice (a = 4.419 Å), and is 7.5 Å thick, with its lowest 50% of atoms held and Co and Si outermost. In rev-vdW-DF2 it had the lowest surface energy, by only 1 to 3%, of 29 endings of 6 low-index faces that aren't polar, each in its smallest cell, at chemical potentials midway between those of the film's equilibria with its two neighbouring solids. In rev-vdW-DF2's tests of this slab with Cl, CO and an adatom, a finer k-mesh than the energies' moved an energy of adsorption by up to 0.008 eV (0.5%), a wider cell (where the site was the same) by 0.005 eV (0.3%), and more held layers by 0.01 eV (0.7%), where the percentages are of those energies' mean size. The clean slab has no moment in rev-vdW-DF2, but r²SCAN+rVV10 has a magnetic state that is 20 meV an atom lower, which isn't used.", "method": "Plane-wave PAW DFT. rev-vdW-DF2 made the structures and vibrations, from starts that learned potentials proposed, and r²SCAN+rVV10, optB88-vdW and RPBE are single points on those structures. optB88-vdW is close kin to rev-vdW-DF2, so their agreement shows little, and RPBE has no dispersion, so it binds large fragments too weakly. A star marks what is adsorbed. Each fragment is alone in its cell on a clean face, where a film that grows is crowded and rough. Energies are electronic, with no zero-point energy unless they say so. The slab is Co64Si64, with its lowest 64 atoms held, in a cell of 1.56 nm² by 27.5 Å, with a dipole correction. Its k-mesh is 2×2 shifted for structures and 2×2 shifted for energies, which are extrapolated from a Gaussian smearing of 0.2 eV. Each energy had a search for lower electronic states. rev-vdW-DF2's also tested for a magnet, and the other methods have spin only where it found one. Free molecules and solids were relaxed in rev-vdW-DF2 too, in cells and meshes of their own, and each method has one cutoff for them and the slab. Atoms count as bonded within 1.22 times the sum of their covalent radii plus 0.1 Å, and hollows of different stacking aren't told apart. Wavenumbers are with the slab held still, so by the reduced mass the stretch of a bond to one of its atoms is too low, by up to about half where that atom is much the lighter.", "search": "The learned potential PET-MAD relaxed 112 starts, which were made by bringing the free molecule down onto the face, and as that could put its centre on the slab, 72 more that were docked. It then tried 96 changes to the lowest. Another learned potential relaxed 144 more starts. DFT relaxed 4 of the proposed structures.", "known_errors": ["Against 9 binding energies of H, O and small molecules on Ru, Rh and Ir, derived from measurements, the mean absolute error was 0.33 eV (29% of the mean size) in rev-vdW-DF2, 0.49 (43%) in r²SCAN+rVV10, 0.33 (29%) in optB88-vdW and 0.29 (25%) in RPBE. In rev-vdW-DF2, all of them were too strong. RPBE's error is mostly that of NH₃ and two alkanes, which it binds too weakly or not at all. In rev-vdW-DF2, 7 differences between them of over 0.2 eV (0.61 on average) were 25% off, and 100% had the right sign. So rev-vdW-DF2 missed our pass mark (0.2 eV and 25%, with differences under 50% off and 85% right in sign). Trends between faces are barely tested. No measured case had a halogen, a precursor or a large ligand, or was on Mo or a compound.", "In all 26 whole reactions that were checked against tabulated enthalpies (of metal halides, carbonyls and RuO₄), all four methods put the way from the gaseous precursor to the film too far uphill, by a mean 1.6 to 1.9 eV a molecule (47% to 57% of the mean size). Their spread doesn't show this error, and how it's shared among the steps is unknown.", "A random 75 early fragments were searched again, about three times as hard and from another seed. In rev-vdW-DF2 that found a state over 0.1 eV lower (3% of a mean formation energy) in 6 of them, by at most 0.8 eV. The larger ones among them had had about 50 to 65 starts on PET-MAD, where later ones have 112."], "adsorption_energy_eV": {"reaction": "Co(iPr-amd)2(g) → Co(iPr-amd)2*", "unpaired_electrons_in_the_gas": 1, "rev-vdW-DF2": -4.35, "r²SCAN+rVV10": -3.99, "optB88-vdW": -4.43, "RPBE": -0.25, "range": "4.18 eV, 128% of their mean size (0.44 eV without RPBE)", "signs": "agree"}, "formation_energy_eV": {"reaction": "Co(solid) + 16 CH4(g) + 4 NH3(g) → Co(iPr-amd)2* + 21 H2(g)", "rev-vdW-DF2": 10.91, "optB88-vdW": 10.46, "RPBE": 18.19, "range": "7.73 eV, 59% of their mean size (0.45 eV without RPBE)", "signs": "agree"}, "desorption": {"about": "Whole, by detailed balance with an ideal gas, assuming that every collision sticks with no barrier, on 15 sites a nm². It may react sooner. The adsorbate's atoms vibrate harmonically on a rigid slab, with imaginary modes and those under 50 cm⁻¹ raised to that, which understates the entropy of what is loosely bound.", "°C": [200, 300, 400], "rev-vdW-DF2_zero_point_change_on_adsorbing_eV": 0.06, "free_energy_of_adsorption_at_10_Pa_eV": {"rev-vdW-DF2": [-2.48, -2.09, -1.71], "r²SCAN+rVV10": [-2.11, -1.73, -1.35], "optB88-vdW": [-2.55, -2.17, -1.79]}, "log10_rate_constant_per_s": {"rev-vdW-DF2": [-22.7, -14.8, -9.3], "r²SCAN+rVV10": [-18.9, -11.6, -6.5], "optB88-vdW": [-23.6, -15.5, -9.8], "range": [4.7, 3.9, 3.3]}, "unbound_at_this_structure_or_too_weakly_bound_for_a_rate_in": ["RPBE"]}, "in_rev-vdW-DF2": {"bonded": "Co to 3 Co and 2 Si; N to 1 Si (×2); N to 1 Co (×2)", "bonds_to_the_slab_Å": {"Co1–Si(s)": [2.24, 2.33], "Co1–Co(s)": [2.49, 2.52, 2.76], "N7–Si(s)": [1.88], "N18–Co(s)": [2.02], "N34–Si(s)": [2.06], "N45–Co(s)": [1.99]}, "own_bonds_Å": {"C2–C6": 1.51, "C6–N7": 1.33, "N7–C8": 1.49, "C8–C10": 1.53, "C8–C14": 1.53, "Co1–N18": 2.19, "C6–N18": 1.37, "N18–C19": 1.51, "C19–C21": 1.52, "C19–C25": 1.53, "C29–C33": 1.51, "Co1–N34": 2.05, "C33–N34": 1.39, "N34–C35": 1.49, "C35–C37": 1.53, "C35–C41": 1.53, "C33–N45": 1.32, "N45–C46": 1.49, "C46–C48": 1.54, "C46–C52": 1.54}, "bader_charge_e": -1.17, "bader_charges_e": {"Co1": 0.21, "C2": 0.02, "C6": 0.94, "N7": -1.37, "C8": 0.32, "C10": 0.01, "C14": 0.02, "N18": -1.05, "C19": 0.32, "C21": -0.0, "C25": 0.01, "C29": 0.02, "C33": 0.95, "N34": -1.23, "C35": 0.32, "C37": 0.02, "C41": 0.01, "N45": -1.1, "C46": 0.32, "C48": 0.02, "C52": 0.01}, "work_function_eV": {"clean": 4.79, "with_it": 3.15}, "d_band_centre_of_the_bonded_atoms_when_clean_eV": -1.15, "moment_of_the_cell_μB": 1.32, "largest_move_of_a_slab_atom_Å": 0.22, "wavenumbers_cm-1": "61 64 71 81 85 93 98 106 114 118 123 129 142 147 159 163 165 169 172 181 184 188 196 208 214 218 227 234 250 255 259 269 279 280 306 313 320 333 352 386 405 415 418 424 441 449 477 487 499 518 565 580 581 679 692 760 785 786 804 848 867 879 895 899 903 906 911 927 933 935 938 981 986 999 1001 1016 1022 1089 1102 1108 1109 1115 1117 1118 1123 1132 1154 1156 1174 1258 1284 1286 1301 1306 1320 1322 1336 1339 1340 1342 1347 1349 1350 1359 1363 1365 1366 1369 1385 1387 1407 1409 1415 1417 1423 1426 1426 1429 1431 1437 1438 1441 1442 1444 1447 1453 1459 1464 1473 1485 1507 2714 2871 2878 2890 2903 2914 2917 2927 2939 2946 2955 2960 2962 2967 2971 2972 2980 2981 2984 2998 3009 3010 3011 3012 3014 3015 3017 3020 3029 3031 3059 3064 3126 3127", "poses_and_their_eV_above_it_on_the_structures_mesh": [["Co to 3 Co and 2 Si; N to 1 Si (×2); N to 1 Co (×2)", 0.0], ["Co to 2 Co and 2 Si; N to 1 Co (×2); N to 1 Si (×2); C to 1 Co", 0.28], ["Co to 3 Co and 2 Si; N to 1 Si (×2); N to 1 Co (×2)", 0.36], ["Co to 3 Co and 1 Si; N to 1 Si; N to 1 Co (×2)", 1.18]], "structure_Å": "Co1 0.00 0.00 1.24; C2 -1.70 -2.21 4.23; H3 -1.20 -1.39 4.76; H4 -2.74 -2.25 4.58; H5 -1.21 -3.13 4.55; C6 -1.63 -2.05 2.73; N7 -1.39 -3.12 1.97; C8 -1.17 -4.48 2.52; H9 -1.18 -5.11 1.61; C10 0.23 -4.67 3.12; H11 0.36 -4.20 4.10; H12 0.98 -4.25 2.42; H13 0.43 -5.74 3.22; C14 -2.32 -5.06 3.35; H15 -2.26 -6.16 3.31; H16 -3.29 -4.77 2.91; H17 -2.32 -4.77 4.41; N18 -1.82 -0.82 2.14; C19 -2.45 0.17 3.09; H20 -1.97 0.04 4.06; C21 -2.17 1.61 2.71; H22 -1.10 1.78 2.52; H23 -2.73 1.92 1.82; H24 -2.47 2.26 3.55; C25 -3.95 -0.08 3.28; H26 -4.53 0.33 2.43; H27 -4.20 -1.15 3.36; H28 -4.30 0.43 4.19; C29 2.63 1.66 4.06; H30 3.66 2.00 3.89; H31 2.68 0.73 4.63; H32 2.14 2.41 4.68; C33 1.93 1.49 2.74; N34 1.81 0.23 2.18; C35 2.44 -0.98 2.77; H36 2.22 -1.76 2.02; C37 1.80 -1.50 4.06; H38 0.71 -1.52 3.94; H39 2.14 -2.54 4.23; H40 2.03 -0.93 4.96; C41 3.97 -0.92 2.85; H42 4.40 -0.49 1.91; H43 4.38 -1.93 2.98; H44 4.35 -0.28 3.67; N45 1.48 2.52 2.06; C46 1.42 3.89 2.66; H47 1.11 4.51 1.80; C48 0.28 4.00 3.68; H49 0.30 3.19 4.43; H50 -0.69 3.97 3.18; H51 0.35 4.95 4.23; C52 2.75 4.49 3.14; H53 3.01 4.24 4.18; H54 3.58 4.19 2.48; H55 2.67 5.59 3.08; Co(s) 0.42 -1.38 -0.82; Si(s) -0.67 0.90 -0.70; Si(s) 2.04 0.23 0.13; Co(s) -2.13 -0.71 0.15; Co(s) 0.97 2.34 0.15; Si(s) -1.11 -2.89 0.13"}, "doubts": ["Some of these results are doubtful; see the notes after them."], "notes_on_the_results": {"doubts": ["It has a moment, but r²SCAN+rVV10 would make the whole slab a magnet. So that method ran without spin, and its energy includes rev-vdW-DF2's change with spin, of -0.08 eV.", "The solid metal has r²SCAN+rVV10's own change with spin, which is larger than rev-vdW-DF2's. So no energy against it is given in that method where the surface takes rev-vdW-DF2's.", "Each method takes the free molecule at its own lowest spin, with 1 unpaired electron in rev-vdW-DF2, but 3 in r²SCAN+rVV10 and 3 in RPBE. On the surface they all began from rev-vdW-DF2's spin, so one that favours another may bind it too weakly, by up to several tenths of an eV."]}, "run_times": ["a search for a fragment's poses with the learned potential PET-MAD (183 atoms): 3,096 s on 16 vCPUs (AMD EPYC).", "relaxations with a learned potential, and not DFT (183 atoms): 73 s on one shared H100.", "rev-vdW-DF2 relaxation of a slab, 5 runs (128 to 183 atoms): 64 to 3,139 s each on 16 vCPUs (AMD EPYC, Intel Xeon).", "rev-vdW-DF2 single point on a slab, with a search for lower electronic states, 4 runs (128 to 183 atoms): 39 to 1,338 s each on 16 vCPUs (AMD EPYC, Intel Xeon).", "r²SCAN+rVV10 single point on a slab, with a search for lower electronic states, 2 runs (128 to 183 atoms): 226 to 349 s each on 16 vCPUs (AMD EPYC, Intel Xeon).", "optB88-vdW single point on a slab, with a search for lower electronic states, 2 runs (128 to 183 atoms): 64 to 2,340 s each on 16 vCPUs (AMD EPYC, Intel Xeon).", "RPBE single point on a slab, with a search for lower electronic states, 2 runs (128 to 183 atoms): 42 to 888 s each on 16 vCPUs (AMD EPYC, Intel Xeon).", "rev-vdW-DF2 force constants of an adsorbate by finite differences in the DFT code, 10 runs (183 atoms): 1,676 to 4,220 s each on 16 vCPUs (AMD EPYC, Intel Xeon)."]}